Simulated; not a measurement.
{"formula": "Ba3In2PuO9", "space_group": "P-3m1", "property": "relaxed structure and formation energy", "method": {"name": "r²SCAN", "program": "dft", "known_error": "On compounds of Pa to Cm in our tests, with or without rVV10, it missed over 50 measured formation enthalpies by 0.07 to 0.08 eV per atom and 147 volumes by 2.2% on average."}, "notes": ["A learned potential took the relaxation's first steps, and DFT finished it. No distortion of lower symmetry was looked for, except any that an order of spins or orbitals brings, so the crystal may be unstable against one.", "The values with spin–orbit coupling rest on a further run, with no atom moved and the spins started along c. All the others leave it out. With Pa to Cm we haven't tested the coupling's effect on the formation energy against measurement, and it can differ much between functionals and between programs.", "The hull is built from a list of measured and predicted phases of these elements, in the same method. Most of those were relaxed by a learned potential and then loosely by DFT, which in a few left the potential's cell as it was.", "In our tests the cohesive energies of Th to Cm missed by up to 1 eV per atom.", "The density takes Pu's mass number as 244.", "A label such as Ba1 counts that element's sites, in the structure's order.", "The formation energy is relative to bcc Ba, tetragonal In, distorted δ-Pu (not its usual form, antiferromagnetic in r²SCAN, unlike the real metal) and O₂ molecules.", "Our list of phases has no other structure of this formula, so none was compared.", "A partly filled 5f shell has several states in r²SCAN, and a calculation can end in one that is up to 0.1 eV per atom above the lowest, with another gap and another ranking of the magnetic orders.", "The moments on plutonium are the spins alone, without the orbital moment, which opposes the spin and is usually as large or larger. The real moments on plutonium, and their order, may be quite different, or they may vanish.", "Plutonium has no stable isotope, so this crystal is radioactive.", "Its gap is called direct or indirect in the zone of the magnetic cell, which is twice as large as the crystal's primitive cell and folds its bands. r²SCAN puts the filled 5f levels of plutonium too high and the empty ones too low, so the real gap may be much wider than r²SCAN's, as it was by 1.5 to 2 eV in our tests of three dioxides.", "With spin–orbit coupling a gap in r²SCAN is usually too narrow, so it needn't be nearer the real one than the gap without.", "r²SCAN can choose the wrong magnetic order, or give one to a crystal that really has none."], "structure": {"cell": {"a": 5.99, "c": 7.39}, "sites": [["Ba", "1a", 0, 0, 0], ["Ba", "2d", "1/3", "2/3", 0.3063], ["In", "2d", "1/3", "2/3", 0.8391], ["Pu", "1b", 0, 0, 0.5], ["O", "3e", 0.5, 0, 0], ["O", "6i", 0.1619, 0.8381, 0.6616]], "relaxed_in": "r²SCAN", "before_relaxation": {"source": "a calculated one from the Alexandria database", "space_group": "P-3m1", "cell": {"a": 6.07, "c": 7.453}, "sites": [["Ba", "1a", 0, 0, 0], ["Ba", "2d", "1/3", "2/3", 0.3064], ["In", "2d", "1/3", "2/3", 0.8384], ["Pu", "1b", 0, 0, 0.5], ["O", "3e", 0.5, 0, 0], ["O", "6i", 0.1613, 0.8387, 0.6606]]}}, "values": {"formation_energy_eV_per_atom": -2.651, "energy_above_hull_meV_per_atom": 0, "cohesive_energy_eV_per_atom": 5.3, "band_gap_eV": 0.88, "gap_is_direct": false, "least_direct_gap_eV": 0.9, "density_g_per_cm3": 7.45, "volume_Å3_per_atom": 15.31, "magnetic_order": "antiferromagnetic", "kind_of_order_is_decided_in_this_method": true, "net_moment_μB_per_formula_unit": 0.0, "formation_energy_with_spin_orbit_eV_per_atom": -2.684, "band_gap_with_spin_orbit_eV": 0.75, "dimensions_of_bonding": 3, "is_polar": false, "nearest_neighbours_Å": {"Pu–O": 2.06, "In–O": 2.1, "Ba–O": 2.85}, "neighbours": {"Ba1": "12 O (6 at 3.00 and 6 at 3.01 Å) [BaO₁₂ cuboctahedron]", "Ba2": "12 O (3 at 2.85, 6 at 3.00 and 3 at 3.17 Å) [BaO₁₂ cuboctahedron]", "In": "6 O (3 at 2.10 and 3 at 2.21 Å) [InO₆ octahedron]", "Pu": "6 O at 2.06 Å [PuO₆ octahedron]", "O1": "2 In at 2.10 Å (180° apart) and 4 Ba (2 at 2.85 and 2 at 3.00 Å)", "O2": "1 Pu at 2.06 Å, 1 In at 2.21 Å and 4 Ba (2 at 3.00, 1 at 3.01 and 1 at 3.17 Å)"}, "shortest_distances_of_other_pairs_Å": {"Ba–In": 3.45, "Ba–Pu": 3.7}, "lowest_mixture_of_other_formulas": [{"formula": "Ba2PuO5", "space_group": "C2/c", "share_of_atoms": 0.533, "formation_energy_eV_per_atom": -3.04, "structure_is_from": "Alexandria"}, {"formula": "BaIn2O4", "space_group": "P2_1/m", "share_of_atoms": 0.467, "formation_energy_eV_per_atom": -2.17, "structure_is_from": "OQMD"}], "energy_above_that_mixture_meV_per_atom": -17}, "notes_on_the_results": {"notes": ["Through its 12 O, Ba1 shares faces with 6 Ba, 6 In and 2 Pu, and corners with 12 Ba. Through its 12 O, Ba2 shares faces with 6 Ba, 5 In and 3 Pu, and corners with 12 Ba. Through its 6 O, In shares faces with 8 Ba, and corners with 3 In (In–O–In 180°) and 3 Pu. Through its 6 O, Pu shares faces with 8 Ba, and corners with 6 In."]}, "run_times": {"relaxation_and_ground_state": ["The learned potential PET-OMat, first guess at the structure, which DFT may not use (15 atoms): 8 s on 4 vCPUs (AMD EPYC).", "r²SCAN single point, 5 runs: from 11 s (15 atoms, 72 k-points, light settings) to 60 s (15 atoms, 72 k-points, spin-polarised, light settings) on 4 vCPUs (Intel Xeon), summing to 3.2 min.", "r²SCAN single point, 12 runs (spin-polarised): from 13 s (15 atoms, 36 k-points) to 5.0 min (30 atoms, 120 k-points) on 16 vCPUs (Intel Xeon), summing to 18 min.", "r²SCAN relaxation, 2 runs (15 atoms, 100 k-points, spin-polarised): 49 s (7 steps) and 68 s (6 steps) on 16 vCPUs (Intel Xeon).", "r²SCAN single point with band energies, 5 runs (30 atoms, spin-polarised): from 89 s (32 k-points, bands at 13 k-points) to 7.7 min (120 k-points, bands at 113 k-points) on 16 vCPUs (Intel Xeon), summing to 19 min.", "r²SCAN+SOC single point with band energies, 2 runs (30 atoms, 32 k-points): 27 min (bands at 13 k-points) and 52 min (with a search for the band edges over many further k-points) on 16 vCPUs (Intel Xeon).", "Together these used 32 vCPU-hours."]}}